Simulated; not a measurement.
{"formula": "SbP5", "space_group": "Cm", "property": "infrared spectrum", "method": {"name": "r²SCAN+rVV10, from the harmonic vibrations at Γ and the Born charges, with the response to a field in r²SCAN", "program": "dft", "known_error": "In our tests of r²SCAN on 200 measured infrared and Raman lines of 41 crystals, half of the frequencies were within 1.6% and nine in ten within 7%, soft ones worst, but no intensity was compared with a measurement."}, "notes": ["By symmetry, the optical modes are 10A′ + 5A″, seen in both Raman and infrared spectra.", "Only a few kinds of bond are examined in naming a mode's motion, so it may also stretch others.", "The lines are at their harmonic, transverse frequencies. Stability away from Γ wasn't calculated. Intensities are areas, averaged over directions and for a mole of the formula as it's written. A relative one has the largest as 100. Brackets give the direction of the field that is absorbed. Only the main shares of the kinetic energy are given.", "The values leave out spin–orbit coupling.", "The remaining notes are on the crystal's structure and ground state.", "Without spin–orbit coupling, a narrow gap in r²SCAN+rVV10 of a compound of Sb, Te, Hg or Tl can be too wide as well as too narrow."], "values": {"infrared_active_lines": 15, "strongest_line_cm-1": 295, "its_intensity_km_per_mol": 78.5, "total_intensity_km_per_mol": 178, "highest_polar_longitudinal_frequency_cm-1": 458, "lines": [{"frequency_cm-1": 62, "symmetry": "A′ (⊥ b)", "relative_intensity": 9, "raman_active": true, "kinetic_energy": "P 66%, Sb 34%"}, {"frequency_cm-1": 92, "symmetry": "A″ (∥ b)", "relative_intensity": 3, "raman_active": true, "kinetic_energy": "P 61%, Sb 39%"}, {"frequency_cm-1": 101, "symmetry": "A′ (⊥ b)", "relative_intensity": 6, "raman_active": true, "kinetic_energy": "P 83%, Sb 17%"}, {"frequency_cm-1": 158, "symmetry": "A′ (⊥ b)", "relative_intensity": 12, "raman_active": true, "kinetic_energy": "P 71%, Sb 29%"}, {"frequency_cm-1": 166, "symmetry": "A″ (∥ b)", "relative_intensity": 0, "raman_active": true, "kinetic_energy": "P 99%"}, {"frequency_cm-1": 220, "symmetry": "A′ (⊥ b)", "relative_intensity": 3, "raman_active": true, "kinetic_energy": "P 95%"}, {"frequency_cm-1": 275, "symmetry": "A′ (⊥ b)", "relative_intensity": 6, "raman_active": true, "kinetic_energy": "P 90%"}, {"frequency_cm-1": 295, "symmetry": "A″ (∥ b)", "relative_intensity": 100, "raman_active": true, "kinetic_energy": "P 84%, Sb 16%"}, {"frequency_cm-1": 342, "symmetry": "A′ (⊥ b)", "relative_intensity": 51, "raman_active": true, "kinetic_energy": "P 85%"}, {"frequency_cm-1": 383, "symmetry": "A′ (⊥ b)", "relative_intensity": 6, "raman_active": true, "kinetic_energy": "P 100%", "motion": "stretches P–P"}, {"frequency_cm-1": 393, "symmetry": "A″ (∥ b)", "relative_intensity": 1, "raman_active": true, "kinetic_energy": "P 100%", "motion": "stretches P–P"}, {"frequency_cm-1": 404, "symmetry": "A″ (∥ b)", "relative_intensity": 0, "raman_active": true, "kinetic_energy": "P 100%", "motion": "stretches P–P"}, {"frequency_cm-1": 440, "symmetry": "A′ (⊥ b)", "relative_intensity": 19, "raman_active": true, "kinetic_energy": "P 99%", "motion": "stretches P–P"}, {"frequency_cm-1": 452, "symmetry": "A′ (⊥ b)", "relative_intensity": 4, "raman_active": true, "kinetic_energy": "P 100%", "motion": "stretches P–P"}, {"frequency_cm-1": 457, "symmetry": "A′ (⊥ b)", "relative_intensity": 5, "raman_active": true, "kinetic_energy": "P 100%", "motion": "stretches P–P"}]}, "structure": {"cell": {"a": 14.8, "b": 3.424, "c": 6.006, "beta": 113.41}, "sites": [["Sb", "2a", 0, 0, 0], ["P", "2a", 0.0287, 0, 0.5974], ["P", "2a", 0.32, 0, 0.1158], ["P", "2a", 0.3652, 0, 0.8025], ["P", "2a", 0.633, 0, 0.6382], ["P", "2a", 0.7139, 0, 0.0394]], "relaxed_in": "r²SCAN+rVV10", "starting_structure": "a calculated one from the Alexandria database"}, "ground_state": {"method": "r²SCAN+rVV10", "program": "dft", "energy_above_hull_meV_per_atom": 100, "magnetic_order": "none"}, "notes_on_the_results": {"notes": ["The Born charges, as means over directions and each element's atoms, are 1.23 for Sb and −0.25 for P. A line's dipole needn't follow from the mean Born charges, since their principal values run from 0.49 to 1.63 for Sb and from −1.37 to 0.46 for P."]}, "run_times": {"this_property": ["r²SCAN+rVV10 finite-difference Γ-point phonons with their ground state (6 atoms, 200 k-points): 31 s on 16 vCPUs (AMD EPYC).", "r²SCAN DFPT permittivity and Born charges with their ground state (6 atoms, 200 k-points, 720-point k-mesh for the density and further k-points of its own for the field's response): 58 s on 16 vCPUs (AMD EPYC).", "Together these used 24 vCPU-minutes."]}}